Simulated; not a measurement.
{"formula": "Sn2AsSe", "space_group": "R-3m", "property": "electric field gradients and quadrupole couplings", "method": {"name": "r²SCAN+rVV10", "program": "dft", "known_error": "In our tests on 74 crystals, 83 quadrupole couplings of various elements lay typically 10% from the measured ones, and within 25% four times in five, though small ones can be far off."}, "notes": ["The gradients are for atoms at rest. Vzz is the tensor's principal value of largest size. A coupling is the size of eQVzz/h, for the isotope's tabulated quadrupole moment Q (Stone, IAEA, INDC(NDS)-0833, 2021).", "Spin–orbit coupling is left out, which can move the gradients at and beside Sn. In our tests it moved some heavy elements' by next to nothing, and Bi's in Bi₂Se₃ by over half."], "caution": "Some of these results are doubtful; see the notes after them.", "structure": {"cell": {"a": 4.116, "c": 20.321}, "sites": [["Sn", "6c", 0, 0, 0.2547], ["As", "3a", 0, 0, 0], ["Se", "3b", 0, 0, 0.5]], "relaxed_in": "r²SCAN+rVV10", "starting_structure": "a calculated one from the Alexandria database"}, "values": {"sites": {"Sn": {"Vzz_1e21_V_per_m2": 1.55, "asymmetry": 0.0}, "As": {"Vzz_1e21_V_per_m2": 1.0, "asymmetry": 0.0, "Vzz_axis": "along c", "isotope": "75As", "quadrupole_coupling_size_MHz": 7.54, "highest_NQR_line_MHz": 3.77}, "Se": {"Vzz_1e21_V_per_m2": 0.84, "asymmetry": 0.0}}}, "ground_state": {"method": "r²SCAN+rVV10", "program": "dft", "energy_above_hull_meV_per_atom": 56, "magnetic_order": "none"}, "notes_on_the_results": {"notes": ["At As, a coarser mesh of k-points changes the gradient by 21%.", "By Löwdin's projections, As's p orbital along the axis of Vzz holds 1.22 electrons, and the two across it 1.23 each on average. These counts move charge from anions to cations, so they compare only between sites with like neighbours, and to about 0.03 electron. In our tests an imbalance of under 0.2 electron followed the gradient poorly.", "At Sn and Se, a coarser mesh of k-points may change the gradient by up to a quarter, or by 0.04 × 10²¹ V/m² where it is small."]}, "run_times": {"this_property": ["r²SCAN+rVV10 single point with electric field gradients, 2 runs (4 atoms): 7 s (4,000 k-points) and 10 s (10,976 k-points) on 16 vCPUs.", "r²SCAN+rVV10 single point (4 atoms, 2,048 k-points): 14 s on 4 vCPUs (AMD EPYC).", "Together these used 5.5 vCPU-minutes."]}}